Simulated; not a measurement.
{"title": "Selective deposition: a molecule's loss from a full layer of BuCCH [1-hexyne] on bare Cu(111), by H₂O [water]", "notation": "A star marks what is bound to the surface. Where an atom or a bond is called the face's, it may be the layer's.", "scope": "Only a few sorts of loss were searched, and “the by-product” is whatever leaves the layer. The co-reactant has to react within the layer. Any that splits elsewhere on the metal and diffuses in is left out. No other isomer of what leaves was searched.", "series": [{"series": "Selective deposition: a molecule's loss from a layer of BuCCH [1-hexyne] on each surface, by H₂O [water]", "what_changes": "the surface"}, {"series": "Selective deposition: a molecule's loss from a layer of each inhibitor on bare Cu(111), by H₂O [water]", "what_changes": "the inhibitor"}, {"series": "Selective deposition: a molecule's loss from a layer of BuCCH [1-hexyne] on bare Cu(111), by each co-reactant", "what_changes": "the co-reactant"}], "method": {"slab": "The slab was cut from the bulk crystal, with 4 atomic layers. The lowest 2 are held at the bulk's places. Its pattern was then repeated in a wider cell. It carries a layer of C₆H₉ from BuCCH, held by C–Cu bonds (BuCCH → C₆H₉* + ½ H₂), with 9 in the cell, or 6.1 per nm². Learned potentials proposed that packing, and it's full by our own criterion. For each sort of loss up to three molecules were tried, from the half that the potential finds better held (or the nearest pairs, for a disulfide), and the easiest is given. A weaker one may go sooner, and the last ones later. For this record DFT relaxed all but the 54 held atoms of the slab's 243 (Cu₁₀₈C₅₄H₈₁), in a periodic cell of 13.08 by 13.08 Å at 120° (1.48 nm²) that is 30 Å high.", "dft": "Plane-wave PAW DFT, with a cutoff of 540 eV (around which the plane waves fade out), a 2×2 mesh of k-points shifted from Γ by 0.5 and 0.5 of a step, Gaussian smearing of 0.2 eV and a dipole correction. Each gas is one molecule in a box, at the same cutoff. Structures were converged on r²SCAN+rVV10's own forces, to 0.03 eV/Å unless a doubt says otherwise, by our optimiser, in which a learned potential only chooses the next point. Each energy is then a single point with a search for lower electronic states, magnetic ones included. The values in optB88-vdW, rev-vdW-DF2 and RPBE are such single points on r²SCAN+rVV10's structures, and not those methods' own minima or saddles. RPBE has no dispersion term, so can put a state that dispersion binds, as it does a large adsorbed molecule, far too high.", "search_for_poses": "The bound state is the lowest unreacted one that the searches for reactions met, so only places near the reacting sites were tried.", "search_for_reactions": "The sorts of reaction were chosen by rule, from the molecule's groups and the face's sites. Each was searched with the potential PET-MAD (PET-MAD-S 1.6, learned from r²SCAN without spin), with D3(BJ) added, from many docked starts at a few sites of each kind, by climbing from half-made bonds and by driving them. DFT followed the likeliest paths of the likeliest sorts, going by their tops and by how firmly their products are held. A product is its own path's, and a lower one may lie at another site. A saddle has a negative curvature in DFT, and was followed down on both sides. No barrier was searched for between the gas, the bound state and a path's own start. A lower path, or another reaction altogether, may exist.", "warnings": "The optimiser's points go through the program's interface for dynamics, which can warn of a trajectory's energy whenever the search jumps to an unrelated structure. A real change of electronic state at a given structure shows against its single point, and is then listed as a doubt.", "states": "All of these are r²SCAN+rVV10's, unless a key names another method. An atom's number is its place in the cell, and a bonded neighbour is any atom within about 1.3 times the sum of the covalent radii, which at a saddle can be a mere contact. Energies count from the surface before the step, with any arriving gas far away. An imaginary wavenumber is from DFT's curvature along a direction that the optimiser's model gave, so its size is a lower limit. Where a molecule has no bound empty level, its LUMO is a state of its box. The dipole is the whole cell's, and is positive where its positive end is on top. Lists of vibrations hold the other atoms still, and so can give a smaller imaginary one. Positions are those of the molecule and the atoms that hold it, with the vacuum along +z."}, "known_errors": ["This method's transition states missed our check against measurements: r²SCAN+rVV10 put 18 of 19, mostly of small molecules on silicon and metals, lower against the gas than experiments do, and was off by 0.38 eV on average (76% of their mean size, or 3.7 decades in a rate at 250 °C), and rev-vdW-DF2 by 0.30 eV (59%). A second check judged r²SCAN+rVV10's mean errors by pass marks that we fixed beforehand. Its measurements are mostly of small molecules, and its desorptions mostly of weakly bound ones, near 200 K. The 55 free-energy barriers to desorption from metals were 22% off, mostly too high, which passes, but is no better than guessing one value for all (rev-vdW-DF2 was 30% off, mostly too low, and misses). Without Au and Ag r²SCAN+rVV10's error is 32%, which would miss. The 31 on bare oxides and graphite were 18% off, which passes (rev-vdW-DF2 was 29% off, and misses). The 20 prefactors of desorption were 1.5 decades off, mostly too high, which only just passes, but is no better than guessing one value for all. The 16 free-energy barriers to a first reaction on metals were 26% off, mostly too low, which misses (rev-vdW-DF2 was 26% off, mostly too low, and misses). The 14 free-energy barriers to a layer's decomposition on metals were 51% off, mostly too high, which misses, and is no better than guessing one value for all (rev-vdW-DF2 was 50% off, and misses). The worst was four times too high, in a perfect layer that left its fragments no free site, and 3 more layers gave no value. The 10 chances that a precursor reacts at a collision were 4.2 decades off, too high in 8, which misses, and is no better than guessing one value for all (rev-vdW-DF2 was 4.0 decades off, too high in 8, and misses). About half of those references are our estimates from the dose that saturates a face, whereas the calculation is for its best site. The 12 chances that H₂ or CH₄ reacts at a collision with a metal were 1.6 decades off, too high in 12, which passes (rev-vdW-DF2 was 1.0 decades off, too high in 10, and passes). The 43 full layers' densities were 27% off, which misses. On metals the outcome was right for 42 of 43 molecules that react on heating, and 18 of 27 that leave whole, which misses. Another 5 of its slowest cases hadn't ended. No rate was checked for a precursor of Mo, Ru or Hf, on a native oxide, or for any precursor on a layer.", "Outside the rates, energies are electronic ones, extrapolated to no smearing, with no zero-point, thermal or entropy terms and no spin–orbit coupling. They hold for this slab and coverage, and the slab's size wasn't varied for this case.", "The layer is one small, perfect patch, and its neighbours' rearranging adds noise to every energy. A molecule beside a gap, a step or an earlier loss may go much sooner. One that has made further bonds to the face or to its neighbours, which this layer leaves out, may go much later.", "These are calculated steps on ideal slabs, and no forecast of whether or where a film grows, even where the methods agree. A rule that we built on such steps called 22 of 50 published cases of selective deposition rightly (44%), where always saying “no selectivity” gets 25."], "doubts": ["Some of these results are doubtful; see the notes after them."], "binding": {"value": {"quantity": "adsorption energy, which is negative where it binds. With its sign turned it's the barrier to desorption, if none lies in the way of adsorption", "eV": {"r²SCAN+rVV10": -0.17, "optB88-vdW": -0.11, "rev-vdW-DF2": -0.06, "RPBE": 0.77}, "agreement": "The slab's 3 methods with dispersion agree on the sign, and span 0.11 eV, or 65% of r²SCAN+rVV10's value. RPBE, without dispersion, has the opposite sign to r²SCAN+rVV10."}, "held_by": "no bond or hydrogen bond, going by distances", "shortest_distances_Å": {"its H to the face's C": 2.15}, "states": {"the surface alone": {"bonded_neighbours_Å": {"C214": "C215 1.24, Cu91 1.93, Cu87 2.10, Cu86 2.11", "C215": "C214 1.24, C216 1.45"}, "bader_charges_e": {"C214": -0.19, "C215": -0.55}, "work_function_eV": 2.5, "dipole_e_Å": 2.0}, "the free molecule": {"bonded_neighbours_Å": {"O244": "H245 0.96, H246 0.96", "H245": "O244 0.96"}, "bader_charges_e": {"O244": -1.13, "H245": 0.57}, "homo_lumo_gap_eV": {"r²SCAN+rVV10": 7.22}}, "the bound molecule": {"bonded_neighbours_Å": {"C214": "C215 1.24, Cu91 1.94, Cu86 2.07, Cu87 2.15", "C215": "C214 1.24, C216 1.45", "O244": "H245 0.97, H246 0.97", "H245": "O244 0.97"}, "bader_charges_e": {"C214": -0.21, "C215": -0.55, "O244": -1.21, "H245": 0.58, "sum over the atoms from the gas": -0.05}, "work_function_eV": 2.69, "dipole_e_Å": 1.85}}, "vibrations": {"method": "r²SCAN+rVV10, harmonic, with imaginary wavenumbers written as negative", "moving_atoms": "H2O", "zero_point_energy_less_the_reactants_eV": 0.08, "wavenumbers_per_cm": [3663, 3619, 1654, 471, 397, 338, 233, 157, 84]}, "positions_Å": "Cu86 0.69 1.25 12.13; Cu87 2.90 2.49 12.14; Cu91 2.90 0.01 12.19; C214 2.14 1.09 13.60; C215 1.75 1.69 14.63; C216 1.42 2.44 15.82; O244 4.54 2.25 15.29; H245 3.89 1.76 14.76; H246 4.64 3.06 14.78"}, "reactions": [{"sort": "the group's replacement by the co-reactant", "equation": "C₆H₉* + H₂O → BuCCH + OH*", "reacting_bonds": {"where_the_path's_search_began": "at a Cu atom bonded to one C and nine Cu, for the third molecule that was tried", "bonds_to_form": ["H245–C214"], "bonds_to_break": ["O244–H245"], "pairs_that_the_search_drew_together": ["O244–Cu87"], "bonds_free_to_break_or_stay": ["C214–Cu86", "C214–Cu87", "C214–Cu91"]}, "outcome": "One saddle was found on the path.", "doubts": ["Some of these results are doubtful; see the notes after them."], "values": [{"quantity": "barrier, from the bound molecule to the highest saddle", "eV": {"r²SCAN+rVV10": 0.72, "optB88-vdW": 0.91, "rev-vdW-DF2": 0.79, "RPBE": 1.15}, "agreement": "The slab's 3 methods with dispersion span 0.19 eV, or 26% of r²SCAN+rVV10's value."}, {"quantity": "energy of the highest saddle, from the reactants apart", "eV": {"r²SCAN+rVV10": 0.55, "optB88-vdW": 0.8, "rev-vdW-DF2": 0.73, "RPBE": 1.92}, "agreement": "The slab's 3 methods with dispersion agree on the sign, and span 0.25 eV, or 45% of r²SCAN+rVV10's value. RPBE, without dispersion, has the same sign as r²SCAN+rVV10."}, {"quantity": "reaction energy with all the products on the surface, from the reactants apart", "eV": {"r²SCAN+rVV10": -0.01, "optB88-vdW": 0.23, "rev-vdW-DF2": 0.21, "RPBE": 1.43}, "agreement": "The slab's 3 methods with dispersion lie on both sides of zero, and span 0.24 eV."}, {"quantity": "reaction energy with the by-product in the gas, from the reactants apart", "eV": {"r²SCAN+rVV10": 1.46, "optB88-vdW": 1.59, "rev-vdW-DF2": 1.41, "RPBE": 0.15}, "agreement": "The slab's 3 methods with dispersion agree on the sign, and span 0.18 eV, or 12% of r²SCAN+rVV10's value. RPBE, without dispersion, has the same sign as r²SCAN+rVV10."}, {"quantity": "desorption energy of the by-product, which includes the surface's relaxation afterwards, with no barrier searched for", "eV": {"r²SCAN+rVV10": 1.47, "optB88-vdW": 1.36, "rev-vdW-DF2": 1.2, "RPBE": -1.28}, "agreement": "The slab's 3 methods with dispersion agree on the sign, and span 0.27 eV, or 18% of r²SCAN+rVV10's value. RPBE, without dispersion, has the opposite sign to r²SCAN+rVV10."}], "states": [{"state": "the path's start", "is": "a minimum", "energy_eV": -0.17, "lengths_Å": {"H245–C214": 2.2, "O244–H245": 0.97, "O244–Cu87": 3.56, "C214–Cu86": 2.07, "C214–Cu87": 2.15, "C214–Cu91": 1.94}, "bonded_neighbours_Å": {"Cu86": "C214 2.07, 9 Cu at 2.48 to 2.53", "Cu87": "C214 2.15, 9 Cu at 2.48 to 2.53", "Cu91": "C214 1.94, 9 Cu at 2.48 to 2.56", "C214": "C215 1.24, Cu91 1.94, Cu86 2.07, Cu87 2.15", "O244": "H245 0.97, H246 0.97", "H245": "O244 0.97"}, "bader_charges_e": {"Cu86": 0.18, "Cu87": 0.14, "Cu91": 0.18, "C214": -0.21, "O244": -1.21, "H245": 0.58, "sum over the atoms from the gas": -0.05}, "work_function_eV": 2.69, "dipole_e_Å": 1.85, "other_bonds_since_the_reactants": "Cu98–C124 formed, and Cu92–C124 parted"}, {"state": "the saddle", "is": "a saddle", "energy_eV": 0.55, "lengths_Å": {"H245–C214": 1.25, "O244–H245": 1.37, "O244–Cu87": 3.18, "C214–Cu86": 2.12, "C214–Cu87": 2.1, "C214–Cu91": 1.97}, "angles_deg": {"O244–H245–C214": 151, "Cu86–C214–H245": 163, "Cu87–C214–H245": 102, "Cu91–C214–H245": 87}, "imaginary_wavenumber_per_cm": 1022, "bonded_neighbours_Å": {"Cu86": "C214 2.12, C215 2.14, 9 Cu at 2.50 to 2.62", "Cu87": "C214 2.10, C215 2.15, 9 Cu at 2.44 to 2.58", "Cu91": "C214 1.97, 9 Cu at 2.45 to 2.60", "C214": "H245 1.25, C215 1.33, Cu91 1.97, Cu87 2.10, Cu86 2.12", "O244": "H246 0.97, Cu92 2.02", "H245": "C214 1.25"}, "bader_charges_e": {"Cu86": 0.23, "Cu87": 0.19, "Cu91": 0.16, "C214": -0.59, "O244": -1.12, "H245": 0.39}, "work_function_eV": 2.68, "dipole_e_Å": 1.85, "other_bonds_since_the_reactants": "Cu84–C215, Cu86–C215, Cu87–C215, Cu92–O244 and Cu98–C124 formed, and Cu92–C124 parted"}, {"state": "the path's end", "is": "a minimum", "energy_eV": -0.01, "lengths_Å": {"H245–C214": 1.09, "O244–H245": 2.81, "O244–Cu87": 3.14, "C214–Cu86": 2.02, "C214–Cu87": 2.22, "C214–Cu91": 2.02}, "bonded_neighbours_Å": {"Cu86": "C214 2.02, C215 2.26, 9 Cu at 2.47 to 2.63", "Cu87": "C215 2.10, C214 2.22, 9 Cu at 2.48 to 2.63", "Cu91": "C214 2.02, 9 Cu at 2.48 to 2.60", "C214": "H245 1.09, C215 1.36, Cu86 2.02, Cu91 2.02, Cu87 2.22", "O244": "H246 0.96, Cu92 1.90", "H245": "C214 1.09"}, "bader_charges_e": {"Cu86": 0.23, "Cu87": 0.22, "Cu91": 0.18, "C214": -0.45, "O244": -1.14, "H245": 0.03}, "work_function_eV": 2.76, "dipole_e_Å": 1.8, "other_bonds_since_the_reactants": "Cu84–C215, Cu86–C215, Cu87–C215, Cu92–O244 and Cu98–C124 formed, and Cu92–C124 parted"}, {"state": "the surface after the step", "is": "a minimum", "lengths_Å": {"O244–Cu87": 2.02}, "bonded_neighbours_Å": {"Cu86": "9 Cu at 2.45 to 2.52", "Cu87": "O244 2.02, 9 Cu at 2.45 to 2.62", "Cu91": "O244 2.03, 9 Cu at 2.44 to 2.63", "O244": "H246 0.96, Cu87 2.02, Cu91 2.03, Cu92 2.04"}, "bader_charges_e": {"Cu86": 0.0, "Cu87": 0.19, "Cu91": 0.19, "O244": -1.21}, "work_function_eV": 2.52, "dipole_e_Å": 1.98, "other_bonds_since_the_reactants": "Cu91–O244, Cu92–O244 and Cu98–C124 formed, and Cu92–C124 parted"}, {"state": "the leaving gas", "is": "a molecule of C₆H₁₀", "lengths_Å": {"H245–C214": 1.06}, "bonded_neighbours_Å": {"C214": "H245 1.06, C215 1.20", "H245": "C214 1.06"}, "bader_charges_e": {"C214": 0.07, "H245": 0.14}, "homo_lumo_gap_eV": {"r²SCAN+rVV10": 6.48}}], "vibrations_at_its_top": {"method": "r²SCAN+rVV10, harmonic, with imaginary wavenumbers written as negative", "moving_atoms": "C6H12O", "zero_point_energy_less_the_reactants_eV": -0.03, "wavenumbers_per_cm": [3753, 3083, 3077, 3051, 3038, 3012, 3009, 3007, 3002, 2979, 2895, 1579, 1495, 1486, 1485, 1478, 1462, 1416, 1392, 1367, 1332, 1318, 1300, 1287, 1254, 1230, 1192, 1130, 1113, 1100, 1063, 1015, 920, 914, 898, 775, 724, 691, 616, 587, 531, 435, 416, 354, 306, 281, 267, 224, 188, 181, 162, 149, 126, 119, 110, 81, -1022]}, "positions_Å": {"the saddle": "Cu84 0.71 3.75 12.40; Cu86 0.66 1.25 12.22; Cu87 2.88 2.56 12.11; Cu91 2.83 -0.01 12.09; Cu92 5.07 1.22 12.22; C214 2.29 1.17 13.56; C215 1.61 2.29 13.83; C216 1.42 2.92 15.18; C217 2.03 2.15 16.36; C218 1.70 2.80 17.70; C219 2.27 2.08 18.91; H220 0.35 3.06 15.35; H221 1.83 3.94 15.16; H222 1.66 1.11 16.35; H223 3.12 2.07 16.23; H224 0.61 2.88 17.80; H225 2.06 3.84 17.69; H226 3.36 2.01 18.85; H227 1.89 1.06 18.98; H228 2.02 2.60 19.83; O244 4.74 1.06 14.21; H245 3.39 0.88 14.10; H246 4.78 1.98 14.48", "the surface after the step": "Cu86 0.71 1.25 12.06; Cu87 2.85 2.54 12.14; Cu91 2.85 -0.04 12.16; Cu92 5.14 1.25 12.14; O244 3.62 1.26 13.50; H246 3.45 1.46 14.43"}, "notes_on_the_results": {"doubts": ["By the surface after the step, Cu98–C124 formed too. The energies include that."]}}], "rates": {"about": "Rates are by transition-state theory, from each named method's energies on r²SCAN+rVV10's structures, with a value for each temperature. The spread is the range of the methods' logarithms. rev-vdW-DF2 and optB88-vdW are close kin, so their agreement shows little. Gases are ideal, with their translation, rigid rotation, symmetry number and spin. Calculated vibrations are r²SCAN+rVV10's harmonic ones, of the whole molecule and of the surface's light atoms that it engages. A small imaginary one counts as real, and any under 50 cm⁻¹ is raised to that. Every site is taken to cover 0.2 nm², to match the calculated one, to ignore its neighbours and to trap each molecule that strikes it while it's empty. Desorption follows from that by detailed balance. “At once” marks a constant over kT/h, about 10¹³ s⁻¹, where this theory fails and no spread is given. A reaction's rate is how fast an unreacted site is converted for good, if that were its only reaction. A layer's group that leaves as a molecule counts as lost only once it's in the gas. The rate includes the wait for a molecule, so it can't exceed the collisions, and methods that all reach that limit may still differ on the barrier. Tunnelling, other conformers and a weakly bound molecule's free gliding are left out, so the spread isn't the whole error. These are single steps on an ideal face, and not rates of growth.", "celsius": [150, 250, 350, 450], "gas_pressure_Pa": 10, "log10_collisions_with_a_site_per_second": [4.8, 4.7, 4.7, 4.7], "the_whole_molecule": {"vibrations": "calculated", "entropy_of_adsorption_J_per_mol_K_at_250_C_and_1_bar": -135, "desorption": {"log10_rate_constant_per_second": {"r²SCAN+rVV10": ["at once", "at once", "at once", "at once"], "rev-vdW-DF2": ["at once", "at once", "at once", "at once"], "optB88-vdW": ["at once", "at once", "at once", "at once"]}}, "log10_share_of_sites_taken_if_it_did_not_react": {"r²SCAN+rVV10": [-10.0, -10.2, -10.3, -10.4], "rev-vdW-DF2": [-11.3, -11.3, -11.2, -11.2], "optB88-vdW": [-10.6, -10.7, -10.8, -10.8], "spread": [1.3, 1.1, 0.9, 0.8]}}, "reactions": [{"equation": "C₆H₉* + H₂O → BuCCH + OH*", "vibrations": "calculated", "over_its_transition_state_from_the_bound_molecule": {"log10_prefactor_per_second_at_250_C": 10.9, "arrhenius_activation_energy_eV_at_250_C": {"r²SCAN+rVV10": 0.58, "rev-vdW-DF2": 0.64, "optB88-vdW": 0.77}, "log10_rate_constant_per_second": {"r²SCAN+rVV10": [4.0, 5.3, 6.2, 6.9], "rev-vdW-DF2": [3.2, 4.7, 5.7, 6.4], "optB88-vdW": [1.8, 3.5, 4.7, 5.6], "spread": [2.2, 1.8, 1.5, 1.3]}}, "log10_reverse_rate_constant_per_second": {"r²SCAN+rVV10": [7.3, 8.3, 9.1, 9.6], "rev-vdW-DF2": [7.7, 8.7, 9.4, 9.9], "optB88-vdW": [7.2, 8.3, 9.0, 9.6], "spread": [0.5, 0.4, 0.4, 0.3]}, "desorption_of_its_by_product": {"log10_prefactor_per_second_at_250_C": 19.8, "arrhenius_activation_energy_eV_at_250_C": {"r²SCAN+rVV10": 1.4, "rev-vdW-DF2": 1.13, "optB88-vdW": 1.29}, "log10_rate_constant_per_second": {"r²SCAN+rVV10": [3.2, 6.4, 8.5, 10.0], "rev-vdW-DF2": [6.3, 8.9, 10.7, 11.9], "optB88-vdW": [4.5, 7.4, 9.4, 10.8], "spread": [3.1, 2.5, 2.2, 1.9]}}, "log10_chance_that_a_colliding_molecule_reacts_before_it_leaves": {"r²SCAN+rVV10": [-14.9, -11.6, -9.5, -8.3], "rev-vdW-DF2": [-14.3, -11.5, -10.2, -9.4], "optB88-vdW": [-16.4, -12.9, -10.9, -9.9], "spread": [2.1, 1.4, 1.4, 1.6]}, "log10_rate_per_site_per_second": {"r²SCAN+rVV10": [-10.1, -6.9, -4.8, -3.7], "rev-vdW-DF2": [-9.5, -6.8, -5.5, -4.8], "optB88-vdW": [-11.6, -8.2, -6.2, -5.3], "spread": [2.1, 1.4, 1.4, 1.6]}}]}, "notes_on_the_results": {"doubts": ["The face has rearranged under the bound molecule, in that 1 of its Cu–C bonds parted. The binding includes that, and no barrier to it was searched for."]}, "run_times": ["r²SCAN+rVV10 relaxation, with the learned potential PET-MAD choosing the steps, 6 runs (230 to 246 atoms): 448 to 3,850 s each on 16 vCPUs (AMD EPYC, Intel Xeon).", "r²SCAN+rVV10 single point, with a search for lower electronic states, 9 runs (230 to 246 atoms): 1,427 to 6,727 s each on 16 vCPUs (AMD EPYC, Intel Xeon).", "r²SCAN+rVV10 relaxation of a molecule in the DFT code, with the learned potential PET-MAD choosing the steps, 2 runs (3 to 16 atoms): 14 to 88 s each on 8 vCPUs (AMD EPYC, Intel Xeon).", "r²SCAN+rVV10 single point of a molecule in the DFT code, with a search for lower electronic states, 2 runs (3 to 16 atoms): 15 to 86 s each on 8 vCPUs (AMD EPYC, Intel Xeon).", "search for the step's paths with the learned potential PET-MAD and D3(BJ) (246 atoms): 7,750 s on 32 vCPUs (Intel Xeon).", "r²SCAN+rVV10 search for saddles and their ends in the DFT code, with the learned potential PET-MAD choosing the steps (246 atoms): 5,134 s on 16 vCPUs (Intel Xeon).", "anneals by molecular dynamics, and relaxations with a learned potential, and not DFT (230 atoms): 84 s on one shared H100.", "rev-vdW-DF2 single point of a molecule in the DFT code, with a search for lower electronic states, 2 runs (3 to 16 atoms): 9 to 102 s each on 8 vCPUs (AMD EPYC, Intel Xeon).", "optB88-vdW single point of a molecule in the DFT code, with a search for lower electronic states, 2 runs (3 to 16 atoms): 16 to 21 s each on 8 vCPUs (AMD EPYC).", "RPBE single point of a molecule in the DFT code, with a search for lower electronic states, 2 runs (3 to 16 atoms): 6 to 11 s each on 8 vCPUs (AMD EPYC).", "rev-vdW-DF2 single point, with a search for lower electronic states (243 atoms): 4,457 s on 16 vCPUs (Intel Xeon).", "optB88-vdW single point, with a search for lower electronic states (243 atoms): 3,495 s on 16 vCPUs (Intel Xeon).", "RPBE single point, with a search for lower electronic states (243 atoms): 2,303 s on 16 vCPUs (Intel Xeon).", "rev-vdW-DF2 single points on 4 structures in the DFT code, with a search for lower electronic states (246 atoms): 14,510 s on 16 vCPUs (Intel Xeon).", "optB88-vdW single points on 4 structures in the DFT code, with a search for lower electronic states (246 atoms): 6,283 s on 16 vCPUs (Intel Xeon).", "RPBE single points on 4 structures in the DFT code, with a search for lower electronic states (246 atoms): 5,223 s on 16 vCPUs (Intel Xeon).", "r²SCAN+rVV10 force constants by finite differences in the DFT code, 10 runs (230 to 246 atoms): 1,455 to 12,951 s each on 16 vCPUs (Intel Xeon).", "r²SCAN+rVV10 force constants by finite differences in the DFT code, 2 runs (3 to 16 atoms): 57 to 1,643 s each on 8 vCPUs (AMD EPYC, Intel Xeon)."]}